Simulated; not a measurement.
{"property": "migration barrier of a dopant or an impurity", "host": "Nb", "host_structure": "bcc", "guest": "H", "defect": "interstitial H", "definition": "The highest point of the lowest path that was found on which the guest can travel without end in at least one direction, counted from the defect's lowest form (a form is a relaxed local minimum). As for diffusion in equilibrium, the path needn't pass through that form, though a guest that starts there has to get out of it first. The guest may take a host atom's site while that atom stays beside it (within 3.3 Å for the lowest form, unless the path has a lower one, and about 4.7 Å on the way). It leaves out the energy to form the defect, and any trapping at others.", "method": "Plane-wave PAW DFT in our DFT code, on the host's r²SCAN lattice, with the supercell fixed and all atoms free. Forms were relaxed from many starts and joined by climbing-image elastic bands, in r²SCAN at 420 eV, in 128 sites with 2×2×2 k-points. In all it took 19 relaxations and 13 bands in r²SCAN. r²SCAN's barrier is from single points on the deciding structures, at 520 eV with 4×4×4 k-points. It has no spin polarisation. There is no zero-point, thermal, spin–orbit or added dispersion term.", "known_errors": "r²SCAN missed 13 measured barriers of H, C, N and O in elemental metals by 0.18 eV on average (at worst 0.60 too high). No compound was checked. The search can miss a lower form or path. A second one, with other random starts and twice the effort, moved 3 of 97 barriers by over 0.1 eV. VASP, on the same structures, came within 0.02 eV of 18 r²SCAN barriers of closed-shell defects in hosts with a gap, on average, and 0.11 at worst.", "migration_barrier_eV": {"r2SCAN": 0.14}, "r2SCAN_barrier_is_for_travel": "in all three dimensions", "directions": {"about": "These are r²SCAN's as relaxed, and those by extent count from form A. Directions and planes are in the conventional cell, and stand for their equivalents, which together may span more dimensions than one path does. All but the lowest had a lighter search, and so are upper bounds.", "r2SCAN_barriers_by_extent_of_travel_eV": {"in all three dimensions": 0.15}}, "path": {"about": "Structures and energies here are r²SCAN's as relaxed, before the final single points, and energies count from form A. A letter stands for all of a form's copies by symmetry, and a hop may be taken either way. Up to five of the lowest forms are listed, with those on the path. Other atoms than those named may lie well off their sites.", "forms": {"A": {"r2SCAN_energy_eV": 0.0, "is": "H between the sites. Nearest to the guest are 4 Nb at 1.92 Å."}}, "hops": [{"hop": 1, "between": ["A", "A"], "largest_moves": "H by 1.2 Å", "r2SCAN_energies_along_it_eV": [0.0, 0.05, 0.15, 0.05, 0.0], "is_the_highest": true}], "a_sequence_of_hops_that_repeats": [1], "at_the_highest_saddle": "Nearest to the guest are 3 Nb at 1.87 to 1.92 Å."}, "r2SCAN_as_relaxed_by_sites_in_the_supercell_eV": {"128": 0.15}, "structures": {"about": "The cells are the host's r²SCAN ones. The atoms are those within 4.5 Å of the guest, in Å from it, as r²SCAN relaxed them. The saddle needn't lie beside the lowest form.", "space_group": "Im-3m (229)", "conventional_cell_ang": [[3.303, 0.0, 0.0], [0.0, 3.303, 0.0], [0.0, 0.0, 3.303]], "supercell_ang": [[0.0, 13.213, 0.0], [13.213, 0.0, 0.0], [0.0, 0.0, -13.213]], "lowest_form": ["H 0.00 0.00 0.00", "Nb 1.71 0.00 0.87", "Nb 0.00 1.72 -0.87", "Nb 0.00 -1.72 -0.86", "Nb -1.72 0.00 0.87", "Nb 1.66 0.00 -2.50", "Nb 0.00 1.66 2.50", "Nb 0.00 -1.66 2.50", "Nb -1.67 0.00 -2.50", "Nb 3.31 1.65 -0.82", "Nb 3.31 -1.65 -0.82", "Nb 1.65 3.31 0.82", "Nb 1.65 -3.31 0.82", "Nb -1.65 3.31 0.82", "Nb -1.65 -3.31 0.82", "Nb -3.31 1.65 -0.82", "Nb -3.31 -1.65 -0.82", "Nb 0.00 1.65 -4.14", "Nb 1.65 0.00 4.14", "Nb 0.00 -1.66 -4.14", "Nb -1.66 0.00 4.14", "Nb 3.32 1.65 2.49", "Nb 1.65 3.32 -2.49", "Nb 3.32 -1.66 2.49", "Nb 1.65 -3.32 -2.49", "Nb -1.66 3.32 -2.49", "Nb -1.66 -3.32 -2.49", "Nb -3.32 1.66 2.50", "Nb -3.32 -1.66 2.50"], "highest_saddle": ["H 0.00 0.00 0.00", "Nb -0.40 1.79 -0.40", "Nb -0.40 -1.79 -0.40", "Nb 1.35 0.00 1.36", "Nb -1.99 0.00 1.26", "Nb 1.26 0.00 -1.99", "Nb -2.06 0.00 -2.06", "Nb 2.94 1.66 -0.33", "Nb 2.94 -1.66 -0.33", "Nb -0.33 1.66 2.94", "Nb -0.33 -1.66 2.94", "Nb 1.31 3.33 1.31", "Nb 1.31 -3.33 1.31", "Nb -0.39 1.65 -3.67", "Nb -0.39 -1.65 -3.67", "Nb -3.67 -1.65 -0.39", "Nb -3.67 1.65 -0.39", "Nb -2.01 3.33 1.27", "Nb -2.01 -3.33 1.27", "Nb 1.27 3.33 -2.01", "Nb 1.27 -3.33 -2.01", "Nb -2.05 -3.34 -2.05", "Nb -2.05 3.34 -2.05"]}, "warnings_in_any_run_including_those_set_aside": {"cutoff_below_recommended": "The cutoff of 420 eV is below the recommended 500 eV."}, "run_times": ["a stretch of the search, which is many r²SCAN relaxations and elastic bands, in our DFT code, 2 runs (129 atoms): 4,093 to 6,465 s each on 32 vCPUs (AMD EPYC).", "r²SCAN single point, at the higher cutoff and on the finer mesh, in our DFT code, 2 runs (129 atoms): 477 to 549 s each on 16 vCPUs (AMD EPYC)."]}